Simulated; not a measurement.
{"film": "amorphous In–Ga–Zn oxide (In:Ga:Zn = 5:1:6)", "defect": "one F in place of an O", "series": "F atoms in place of O in amorphous In–Ga–Zn oxide (In:Ga:Zn = 5:1:6), from site to site", "method": "Plane-wave PAW DFT in our DFT code, at the one k-point (¼, ¼, ¼) and at the film's own fixed lattice. r²SCAN found the structures, with the middle of a smooth cutoff at 330 eV in the searches and then at 540 eV. HSE06, DD-PBE0 and HISS are single points at those structures, at 510 eV. DD-PBE0 has 1/ε∞ = 0.256 of exact exchange, by the film's calculated ε∞, and HISS is a double range-separated hybrid. An even number of electrons was relaxed without spin, and then tested for a lower magnetic state in r²SCAN, but not in the hybrids. \"HSE06, relaxed\" is no single point, but has each structure converged again in HSE06. At each charge DFT relaxed starting structures about the site. Where a first round of those gave a form of the wanted sort, with an even number of electrons, a learned potential proposed more. The lowest form of that sort was taken, which needn't be the lowest in the cell. Where hops were searched, it then settled, step by step, into any lower minimum that it reaches with its charge kept, either over less than 0.2 eV or, if that minimum is no hop away, by a way no higher than its lowest hop. The film wasn't annealed about it. At +1 it's the ion F⁻ at the chosen O's site, or within 2.5 Å of it. At −1, r²SCAN searched for a form that traps two further electrons on metals, of which one lies within 4.2 Å of that site or of the ion. Where there is none, or the level (+1/−1) lies over the conduction edge, it's a shallow donor as far as this search shows, and any such trap is at most metastable. Its starts had the ion at or beside its site, so that form and level are for an ion that has had no time to diffuse away. Parting into a neutral vacancy and a distant ion is often lower, and is estimated apart, where both were calculated. That adds the vacancy's formation energy to that of the added ion that is its cell's lowest in r²SCAN, with no interaction or barrier. Charge 0 wasn't searched, since all three traps of one electron that we tested gave it to the band in a larger cell. A formation energy has the Fermi level at the same method's conduction edge, counts F from ½F₂ and O from ½O₂ at rest, and has Kumagai and Oba's correction for a charge's images. A level (q/q′) is the Fermi level at which those charges' lowest forms tie. Unless they say otherwise, levels are counted from the same method's conduction edge in the perfect cell, with its atoms at rest, so a positive one is in the band. The valence edge is that cell's highest filled level, and a level under it means that the holes would rather be in the band. Two charges' forms may lie at different places, and what is calculated from both then includes the energy of that move. The edges are from a 2×2×2 mesh through Γ. Electrons that spread over more than a quarter of the atoms are the band's, and give no value. Atoms' charges and spins, lengths and harmonic wavenumbers are r²SCAN's, the last with all but the defect's own atoms held. A free energy adds the ideal gases, those atoms' modes and an O₂'s spin states, less the chosen O's three modes for each O of the film that those atoms include or replace, and no other change in the film's vibrations or edges. To see whether the glass itself had relaxed, each of r²SCAN's forms was undone and relaxed, which can miss a gain. A form one hop away wasn't, and may include one. It's the end of a hop that was recorded, and others may end lower. In, Ga and Zn count as bonded to O, F or N within 2.65, 2.35 and 2.5 Å, and to Cl within 0.35 more. Two anions are bonded within 2.1 Å, or 2.3 with Cl. A metal's count of O leaves out an added O₂. Its bond to O is broken or made if it passes that length by 0.15 Å on both sides. Coordinates are in Å from the middle of the defect's anions, or from the O that has most of a lone hole, as are a form's distances to the chosen site and to other forms. The film's change leaves out any atom that is added or taken out, with its bonds.", "film's_making": "The film is modelled by 7 cubic, periodic and stoichiometric cells of 162 atoms, with no surface and no hydrogen of their own. A learned potential cooled each from a melt, at 10 K/ps from 1,900 to 700 K, at no pressure. 1 more of this film's cells was dropped for beginning to crystallise. r²SCAN relaxed the cells to zero pressure, though a cube keeps a shear stress of about 1 GPa, and aged them: it put a vacancy (neutral, and +2) or a proton at each O, or a hydride beside each metal atom, relaxed, undid that and relaxed again, and kept any form that was over 0.04 eV lower with no O–O or metal–metal bond. A wider search can still find lower ones. A sputtered or ALD film isn't made so, and its structure may differ.", "known_errors": "At 30 sites of ten such defects in three compositions, r²SCAN's search was repeated with up to twice the starts and other random shakes. Of their 55 forms, 51 kept their energy within 0.05 eV. The other four differed by 0.3 to 0.5 eV (20 to 35% of r²SCAN's mean gap), two each way, so a search can miss a lower form. The two that fell were among the five traps beside F or Cl, so the level (+1/−1) may well be too high, there by 0.15 eV. In cells four times as large, relaxed again in r²SCAN at the lower cutoff and with no new search, 55 formation energies moved by 0.13 eV, and 39 levels by 0.12 (root mean squares; both about 9% of that gap). Those of charged added O, of two holes and of two trapped electrons moved by up to 0.5. At the same structures, 16 r²SCAN levels differed in VASP by 0.04 eV, and 47 formation energies by 0.08 (root mean squares; 3 and 6% of that gap). From each method's conduction edge, 27 two-electron levels of added O, and of N, F or Cl in an O's place, lay on average 0.60 eV higher in r²SCAN than in the RPA with G₀W₀'s edge, and 0.42 higher in HSE06 (20 and 14% of G₀W₀'s gap). DD-PBE0's and HISS's differed from the RPA's by 2 and 4% of it (root mean squares).", "lab_check": "No energy or level of this defect in an amorphous film was compared with a measurement, so those and their trends with composition are unchecked. In crystals, the enthalpies of making ZnF₂ and GaF₃ from their metals' oxides and F₂, with O₂ given off, were compared with measured ones, at 298 K and with r²SCAN's harmonic modes. HSE06's were 2.5% off (0.05 eV for each F; a root mean square), within our bar of 0.2 eV, r²SCAN's and DD-PBE0's 3%, and HISS's 6%. In crystalline In₂O₃ and ZnO, r²SCAN's search found no form that traps further electrons. That agrees with measured films of In₂O₃ and (Mg,Zn)O, in which F is a shallow donor, though most of their F gives no carrier. HSE06's gap of amorphous InGaZnO₄ is 21% under measured ones, and DD-PBE0's and HISS's are 8 to 9% over.", "cell": {"atoms": "In30 Ga6 Zn36 O90", "side_Å": 12.73, "film's_density_g/cm³": 6.14}, "site": "cell 7, site 101 (In2Zn2), an O that was chosen at random, apart from its cell's others", "that_O_in_the_perfect_film": {"its_metals_(and_how_many_O_each_has)": "In at 2.03 Å (5 O), Zn at 2.05 Å (5 O), In at 2.09 Å (5 O), Zn at 2.44 Å (6 O)", "Bader_charge_e": -1.28, "electron's_potential_energy_over_the_mean_at_O_eV": 0.3, "atoms_within_3.5_Å_of_it_xyz": "O 0.00 0.00 0.00; In -1.82 -0.57 0.70; Zn 0.69 1.88 -0.45; In 0.16 -0.56 -2.01; Zn 0.59 -2.21 0.85; O 1.82 0.78 -1.73; O 0.28 -2.55 -1.22; Zn 2.84 -0.19 -0.34; O 0.76 -0.94 2.63; O -1.39 -2.59 0.85; O 0.84 2.64 1.34; O -0.99 2.83 -0.78; O -2.36 -1.51 -1.57; O -1.51 0.77 -2.74; O 2.56 -1.99 0.59; Zn -2.49 1.74 -1.33; In 1.32 1.25 2.83; O -3.38 0.60 0.10; O 3.04 0.67 1.46; O -2.23 -0.22 2.66"}, "cell's_gap_eV": {"r²SCAN": 1.12, "HSE06": 2.21, "DD-PBE0": 2.95, "HISS": 3.11, "HSE06, relaxed": 2.25}, "calculated_static_permittivity_in_the_correction": 13.6, "charges": [{"charge": "+1", "starting_structures": "26", "it_is": "a fluoride ion", "its_anions": [{"atom": "F", "its_metals_(and_how_many_O_each_has)": "In at 2.10 Å (4 O), In at 2.20 Å (4 O), Zn at 2.34 Å (4 O)", "Bader_charge_e": -0.8}], "from_the_chosen_site_Å": 0.31, "film's_change": {"furthest_move": "Zn by 0.33 Å"}, "atoms_within_3.5_Å_xyz": "F 0.00 0.00 0.00; In -1.77 -0.89 0.70; In 0.38 -0.64 -2.07; Zn 1.06 2.01 -0.59; O 2.01 0.62 -1.64; Zn 0.87 -2.49 0.93; O 0.59 -2.54 -1.17; O 1.01 -1.08 2.52; O -0.72 2.72 -0.80; O 1.11 2.49 1.30; Zn -2.21 1.61 -1.32; O -2.05 -1.63 -1.58; O -1.21 0.67 -2.73; O -1.11 -2.81 0.82; O -3.13 0.45 0.06; Zn 3.13 -0.38 -0.34; O -1.97 -0.40 2.64; In 1.59 1.11 2.79", "its_own_atoms'_wavenumbers_cm⁻¹": [417, 294, 177], "formation_energy_eV": {"r²SCAN": -1.68, "HSE06": -1.48, "DD-PBE0": -1.16, "HISS": -1.18, "HSE06, relaxed": -1.46}, "of_which_the_images'_correction_in_r²SCAN_eV": 0.11, "to_add_for_a_free_energy_eV": {"against": "1 bar of F₂ and 0.2 bar of O₂", "100 °C": -0.06, "250 °C": -0.09}}, {"charge": "−1", "starting_structures": "45, of which 35 shared their charge with a band, or had no bond to hold it", "it_is": "a fluoride ion, with two electrons trapped near it", "its_anions": [{"atom": "F", "its_metals_(and_how_many_O_each_has)": "In at 2.08 Å (4 O), Zn at 2.18 Å (4 O), In at 2.51 Å (4 O)", "Bader_charge_e": -0.81}], "trapped_electrons": {"of_the_highest_filled_level": "Zn with 3 O has 17% (and gains 0.47 e), In with 4 O has 11% (and gains 0.36 e)", "closest_of_those_metals": "Zn–In at 2.62 Å, against 3.18 in the perfect film"}, "from_the_chosen_site_Å": 0.21, "film's_change": {"furthest_move": "O by 1.26 Å", "move_over_0.5_Å": "1 O and 1 In", "bonds_broken": "1 In–O and 1 Zn–O", "bonds_made": "1 In–O"}, "atoms_within_3.5_Å_xyz": "F 0.00 0.00 0.00; In -1.79 -0.72 0.76; Zn 0.71 1.96 -0.64; In 1.32 -0.85 -1.96; Zn 0.74 -2.46 1.06; O 0.46 -2.66 -1.03; O 1.12 1.20 -2.39; O 0.90 2.46 1.31; O 0.85 -0.96 2.72; Zn 3.00 -0.32 -0.03; O -1.04 2.80 -0.63; O -1.21 -2.69 1.02; O -2.39 -1.62 -1.25; O -1.76 0.72 -2.62; Zn -2.52 1.69 -1.17; O -3.33 0.55 0.30; In 1.39 1.20 2.91; O -2.08 -0.29 2.75", "its_own_atoms'_wavenumbers_cm⁻¹": [404, 196, 157], "trapped_electrons'_Kohn–Sham_level_from_the_conduction_edge_eV": {"r²SCAN": 0.44, "HSE06": 0.16, "DD-PBE0": -0.45, "HISS": -0.05, "HSE06, relaxed": -0.19}, "formation_energy_eV": {"r²SCAN": 0.43, "HSE06": 0.45, "DD-PBE0": 0.17, "HISS": 0.4, "HSE06, relaxed": 0.36}, "of_which_the_images'_correction_in_r²SCAN_eV": 0.08, "to_add_for_a_free_energy_eV": {"against": "1 bar of F₂ and 0.2 bar of O₂", "100 °C": -0.08}}], "between_the_charges'_forms_in_r²SCAN_Å": {"+1 and −1": 0.3}, "levels_from_the_conduction_edge_eV": {"(+1/−1)": {"r²SCAN": 1.05, "HSE06": 0.96, "DD-PBE0": 0.67, "HISS": 0.79, "HSE06, relaxed": 0.91}}, "stablest_of_these_charges_at_the_conduction_edge,_before_any_hop": {"r²SCAN": "+1", "HSE06": "+1", "DD-PBE0": "+1", "HISS": "+1", "HSE06, relaxed": "+1"}, "those_methods_agree_on_it": true, "formation_energy_of_this_site's_bare_vacancy,_before_any_settling_elsewhere,_by_charge_eV": {"+2": {"r²SCAN": 2.62, "HSE06": 2.71, "DD-PBE0": 3.38, "HISS": 3.59, "HSE06, relaxed": 2.75}, "0": {"r²SCAN": 2.67, "HSE06": 2.42, "DD-PBE0": 2.45, "HISS": 2.86, "HSE06, relaxed": 2.42}}, "energy_of_filling_it_from_½F₂,_with_electrons_at_the_conduction_edge_eV": {"from charge 0 to +1": {"r²SCAN": -4.35, "HSE06": -3.9, "DD-PBE0": -3.61, "HISS": -4.04, "HSE06, relaxed": -3.87}, "from charge +2 to +1": {"r²SCAN": -4.3, "HSE06": -4.2, "DD-PBE0": -4.55, "HISS": -4.78, "HSE06, relaxed": -4.2}}, "if_it_parts_into_that_vacancy_and_a_distant_ion": {"added_ions_compared_in_this_cell": 2, "formation_energy_of_the_lowest_at_−1_eV": {"r²SCAN": -3.17, "HSE06": -3.17, "DD-PBE0": -3.52, "HISS": -3.93, "HSE06, relaxed": -3.19}, "its_sum_with_the_neutral_vacancy's_eV": {"r²SCAN": -0.5, "HSE06": -0.76, "DD-PBE0": -1.08, "HISS": -1.07, "HSE06, relaxed": -0.78}, "that_sum_over_the_searched_form_at_−1_eV": {"r²SCAN": -0.93, "HSE06": -1.2, "DD-PBE0": -1.25, "HISS": -1.47, "HSE06, relaxed": -1.14}, "level_(+1/−1)_with_that_sum,_from_the_conduction_edge_eV": {"r²SCAN": 0.59, "HSE06": 0.36, "DD-PBE0": 0.04, "HISS": 0.06, "HSE06, relaxed": 0.34}}, "notes": ["At charge −1, in r²SCAN, HSE06, HISS and relaxed HSE06, the highest filled level lies over the conduction edge or within 0.3 eV of it, so in a larger cell the band may take its electrons.", "In r²SCAN, HSE06, DD-PBE0, HISS and relaxed HSE06 it's a shallow donor here, unless the ion can leave its site behind, and this form at −1 is at most metastable."], "note_on_the_runs": "A run of rough relaxations has up to four, with the time of all and the steps of the longest.", "run_times": ["rough r²SCAN relaxations of a search, in our DFT code, 23 runs (162 atoms): 100 to 1,068 s each on 4 vCPUs (AMD EPYC, Intel Xeon).", "relaxations with a learned potential, and not DFT (162 atoms): 6 s on one shared H100.", "r²SCAN relaxation and single point, in our DFT code, 3 runs (162 atoms): 263 to 498 s each on 8 vCPUs (AMD EPYC, Intel Xeon).", "single points in HSE06, DD-PBE0, HISS, with the search for lower states, in our DFT code, 2 runs (162 atoms): 45 to 86 s each on one H100.", "HSE06 relaxation and single point, in our DFT code, 2 runs (162 atoms): 26 to 29 s each on one H100.", "r²SCAN force constants by finite differences, in our DFT code, 3 runs (162 atoms): 176 to 234 s each on 8 vCPUs (AMD EPYC).", "the molecule F₂ in each method, with its modes, in our DFT code (2 atoms): 209 s on 8 vCPUs (AMD EPYC 9755).", "the molecule O₂ in each method, in our DFT code (2 atoms): 66 s on one H200.", "rough r²SCAN relaxations of a search, in our DFT code (162 atoms): 50 s on 8 vCPUs (AMD EPYC).", "r²SCAN relaxation and single point, in our DFT code (162 atoms): 15 s on one H200.", "single points in HSE06, DD-PBE0, HISS, with the search for lower states, in our DFT code (162 atoms): 44 s on one H200.", "HSE06 relaxation and single point, in our DFT code (162 atoms): 24 s on one H200.", "single points in r²SCAN, HSE06, DD-PBE0, HISS, with the search for lower states, in our DFT code (162 atoms): 116 s on one H200.", "single points in HSE06, with the search for lower states, in our DFT code (162 atoms): 35 s on one H200."]}